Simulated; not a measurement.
{"material": "amorphous Si₇₈B₂₂ oxynitride with 21% N", "nominal_atomic_percent": {"B": 8.12, "N": 13.25, "O": 49.85, "Si": 28.78}, "how_its_cells_were_made": "The learned potential PET-MAD-S 1.6 cooled 6 melts of about 101 atoms (starting temperature 4200 to 4500 K) at 120 K/ps, with its pressure corrected to DFT's, to 45% of their starting temperature, and then to 300 K in a few ps. VASP, in r²SCAN+rVV10 without spin, then relaxed each glass's atoms and volume at 0 K. Springs kept the hot anions from pairing. So fast a quench leaves more disorder than a real glass has, and the composition may really crystallise or unmix.", "cell": "Number 5 of 6. One cell's values scatter about the glass's.", "atoms_in_the_cell": {"B": 8, "N": 14, "O": 51, "Si": 30}, "structure": {"method": "A learned potential's quench, last relaxed in r²SCAN+rVV10 by our DFT code.", "cubic_cell_side_angstrom": 11.186, "positions_angstrom": {"B": [[1.77, 2.16, 5.57], [6.03, 2.03, 10.62], [5.69, 7.72, 5.74], [7.12, 10.26, 2.72], [0.94, 2.78, 3.25], [8.78, 4.63, 3.12], [0.68, 2.24, 0.54], [10.64, 1.33, 1.81]], "N": [[9.85, 0.84, 2.89], [8.77, 10.12, 10.33], [0.52, 2.27, 1.99], [4.29, 8.06, 5.57], [1.43, 3.15, 10.92], [3.23, 5.04, 1.5], [10.77, 1.05, 0.37], [5.65, 6.31, 6.15], [3.94, 3.43, 7.65], [2.6, 1.3, 6.44], [7.47, 7.75, 0.39], [10.79, 10.14, 4.15], [0.94, 1.82, 4.4], [1.53, 5.71, 10.46]], "O": [[4.95, 7.3, 10.63], [4.16, 7.29, 8.2], [6.97, 10.84, 8.37], [2.82, 5.75, 6.65], [8.28, 4.12, 1.97], [9.99, 0.93, 5.77], [4.09, 10.07, 2.16], [9.79, 9.79, 1.29], [7.7, 4.53, 6.32], [5.68, 0.71, 10.43], [0.22, 1.84, 7.94], [3.71, 3.83, 4.0], [4.79, 0.82, 7.83], [10.18, 5.65, 5.56], [1.82, 8.83, 5.11], [11.17, 7.51, 3.75], [6.48, 2.53, 0.62], [9.09, 7.89, 5.27], [2.61, 8.64, 9.75], [6.73, 8.58, 5.89], [1.85, 3.49, 5.84], [8.79, 9.19, 7.57], [6.04, 5.06, 8.44], [9.46, 0.35, 8.31], [4.91, 9.66, 9.33], [9.05, 5.98, 3.26], [3.81, 10.61, 4.66], [0.59, 10.72, 7.03], [7.9, 6.81, 7.48], [2.23, 0.04, 9.04], [9.02, 3.77, 4.19], [4.35, 1.44, 3.06], [6.17, 10.79, 3.52], [5.22, 7.05, 2.01], [5.09, 2.23, 5.44], [1.5, 9.46, 2.61], [1.29, 4.1, 3.34], [3.0, 6.35, 3.5], [5.92, 2.82, 9.51], [6.03, 3.49, 2.99], [3.08, 9.89, 7.05], [6.29, 5.2, 0.68], [2.36, 10.44, 0.37], [1.2, 4.21, 8.12], [9.97, 3.46, 6.74], [3.95, 4.41, 10.16], [0.25, 9.9, 10.19], [10.4, 3.97, 9.38], [8.22, 9.75, 3.36], [2.9, 7.89, 1.24], [7.11, 10.3, 1.36]], "Si": [[4.19, 1.92, 6.8], [10.94, 3.36, 7.97], [4.08, 6.76, 6.69], [10.6, 0.61, 7.23], [10.28, 10.67, 11.03], [9.64, 10.32, 2.88], [5.52, 11.11, 9.0], [0.75, 8.93, 3.94], [2.72, 9.45, 1.59], [4.17, 8.21, 9.52], [10.8, 0.69, 4.37], [4.59, 11.04, 3.32], [7.99, 9.26, 0.42], [6.09, 6.86, 0.59], [2.63, 4.63, 11.15], [9.89, 6.78, 4.43], [0.68, 4.42, 9.99], [8.45, 10.34, 8.67], [6.72, 3.87, 1.53], [2.13, 11.14, 7.41], [9.18, 4.38, 5.69], [1.87, 10.03, 10.08], [3.64, 6.67, 2.0], [2.74, 4.77, 3.13], [6.82, 5.63, 7.14], [4.88, 2.74, 3.88], [4.95, 3.98, 8.98], [2.54, 4.24, 7.1], [8.15, 8.13, 6.56], [3.29, 9.37, 5.54]]}}, "density": {"method": "The volume that VASP's r²SCAN+rVV10 gave after the learned potential's quench.", "known_error": "It was 4% from the measured density (root mean square) in 45 oxide glasses and dense films.", "g_per_cm3": 2.3}, "thermal_conductivity": {"method": "Calculated by the harmonic theory of Allen and Feldman, in r²SCAN+rVV10 without spin, by our plane-wave PAW DFT code. That relaxed the cell's atoms again at its volume, to 0.003 eV/Å, and found its force constants by perturbation theory, at 500 eV and Γ. They were interpolated to 4×4×4 wavevectors, with the long-ranged forces of the Born charges. A mode's diffusivity sums its couplings to the others by the heat flux, and we gave that sum's delta function a Gaussian's standard deviation of 1.6 meV, which is four spacings of the lower half of the modes. The modes have Bose–Einstein statistics, and the structure is frozen at every temperature. Anharmonicity, the long free paths of sound waves, any electrons' heat and a film's interfaces are left out.", "known_error": "It usually reads low, and it failed its check on films. For about 55 bulk oxide glasses at room temperature, it gave a median 0.8 of the measured value, and 0.65 to 1.1 for eight in ten. About a quarter of those were measured as diffusivities, which we multiplied by our own heat capacities. For 19 oxide and nitride films the median was 0.8 too, but that range was 0.5 to 1.6, and it predicted the changes between one laboratory's films no better than assuming none. In–Zn and In–Ga–Zn oxides read 0.45 to 0.75, and no oxide of Hf or Zr could be checked. Other temperatures are nearly unchecked, and the cold values can be much lower still, as Si₃N₄'s was at 100 K.", "at_300_k_w_per_m_k": 0.875, "along_x_y_and_z_at_300_k_w_per_m_k": [0.838, 0.878, 0.909], "by_temperature_w_per_m_k": {"100 K": 0.398, "150 K": 0.575, "200 K": 0.705, "250 K": 0.801, "300 K": 0.875, "400 K": 0.979, "500 K": 1.04, "600 K": 1.09}}, "dielectric_response": {"method": "Perturbation theory in r²SCAN+rVV10 by our DFT code, on a shifted 2×2×2 mesh, with the ions' part from the harmonic modes at Γ. One soft mode can dominate that part in a cell.", "known_error": "These weren't themselves checked against measurements. In 356 oxide cells both constants were a median 2% above those of a method in VASP, whose static constant erred by about 25% against measured oxides. That one was 1.6 to 1.8 times too high for five of nine films with much La or Zr, and only 0.4 to 0.6 of the four highest measured constants, those of Nb₂O₅, SrTa₂O₆, LaLuO₃ and a bismuth borate.", "electronic_dielectric_constant": 2.46, "static_dielectric_constant": 4.68, "mean_born_charges_e": {"B": 2.05, "N": -1.91, "O": -1.67, "Si": 3.19}}, "run_times": ["r²SCAN+rVV10 relaxation, perturbation theory with a field and Allen–Feldman sums in our DFT code (103 atoms): 438 s on 16 vCPUs (AMD EPYC)."]}